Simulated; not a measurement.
{"formula": "RbTiCl5", "space_group": "Imm2", "property": "relaxed structure and formation energy", "method": {"name": "r²SCAN+rVV10", "program": "dft"}, "notes": ["A learned potential took the relaxation's first steps, and DFT finished it. No distortion of lower symmetry was looked for, except any that an order of spins or orbitals brings, so the crystal may be unstable against one.", "The hull is built from a list of measured and predicted phases of these elements, in the same method. Most of those were relaxed by a learned potential and then loosely by DFT, which in a few left the potential's cell as it was.", "In our tests the cohesive energies of 22 transition metals missed by 0.4 eV per atom on average, and a compound carries its elements' errors in proportion.", "A label such as Cl1 counts that element's sites, in the structure's order.", "The formation energy is relative to bcc Rb, ω-Ti (lower in r²SCAN+rVV10 than its usual form) and Cl₂ molecules.", "Our list of phases has no other structure of this formula, so none was compared.", "The gap of a halide in r²SCAN+rVV10 is typically 25 to 35% too narrow, by our tests."], "structure": {"cell": {"a": 7.925, "b": 10.256, "c": 5.978}, "sites": [["Rb", "2a", 0, 0, 0], ["Ti", "2b", 0, 0.5, 0.0065], ["Cl", "2b", 0, 0.5, 0.376], ["Cl", "4c", 0.2075, 0, 0.4923], ["Cl", "4d", 0, 0.3022, 0.8404]], "relaxed_in": "r²SCAN+rVV10", "before_relaxation": {"source": "a calculated one from the Alexandria database", "space_group": "Imm2", "cell": {"a": 8.151, "b": 10.57, "c": 6.203}, "sites": [["Rb", "2a", 0, 0, 0], ["Ti", "2b", 0, 0.5, 0.0098], ["Cl", "2b", 0, 0.5, 0.3676], ["Cl", "4c", 0.2132, 0, 0.4944], ["Cl", "4d", 0, 0.3076, 0.8478]]}}, "values": {"formation_energy_eV_per_atom": -1.98, "energy_above_hull_meV_per_atom": 107, "cohesive_energy_eV_per_atom": 3.74, "band_gap_eV": 2.64, "gap_is_direct": false, "least_direct_gap_eV": 2.68, "density_g_per_cm3": 2.12, "volume_Å3_per_atom": 34.7, "magnetic_order": "none", "dimensions_of_bonding": 3, "is_polar": true, "nearest_neighbours_Å": {"Ti–Cl": 2.21, "Rb–Cl": 3.24}, "neighbours": {"Rb": "8 Cl (6 at 3.24 to 3.45 and 2 at 4.03 Å) [distorted RbCl₈ hexagonal bipyramid]", "Ti": "5 Cl (1 at 2.21, 2 at 2.26 and 2 at 2.32 Å) [TiCl₅ trigonal bipyramid]", "Cl1": "1 Ti at 2.21 Å and 2 Rb at 4.03 Å", "Cl2": "1 Ti at 2.32 Å and 2 Rb at 3.37 and 3.45 Å", "Cl3": "1 Ti at 2.26 Å and 1 Rb at 3.24 Å"}, "lowest_mixture_of_other_formulas": [{"formula": "Rb2TiCl6", "space_group": "Fm-3m", "share_of_atoms": 0.643, "formation_energy_eV_per_atom": -2.192, "structure_is_from": "the Materials Project"}, {"formula": "TiCl4", "space_group": "C2/c", "share_of_atoms": 0.357, "formation_energy_eV_per_atom": -1.897, "structure_is_by_analogy": true}], "energy_above_that_mixture_meV_per_atom": 107}, "notes_on_the_results": {"notes": ["The TiCl₄ in the mixture lies 12 meV per atom below a measured form, which is in space group P2_1/c (COD 2201249).", "No moments survive from a start with parallel spins.", "The band gap is indirect, from Γ to the zone-boundary point k = (0.5, 0.5, 0.5). The least direct gap lies at Γ. Here k is in the reciprocal axes of the conventional cell."], "on_the_method": {"known_error": "On compounds with a large volume per atom in our tests, it missed measured formation enthalpies by 0.06 eV per atom and volumes by 1.7% on average. Its competing phases and elements may have used any of our builds. Put on one zero, their energies agreed within 0.13 meV per atom in nine of ten, but about one magnetic run in fifty ended in another state."}}, "run_times": {"relaxation_and_ground_state": ["The learned potential PET-MAD, first guess at the structure, which DFT may not use (7 atoms): 9 s on 4 vCPUs (AMD EPYC).", "r²SCAN+rVV10 single point, 2 runs (7 atoms): 12 s (160 k-points) and 17 s (45 k-points, spin-polarised) on 4 vCPUs (Intel Xeon).", "r²SCAN+rVV10 relaxation (7 atoms, 45 k-points, 7 steps): 19 s on 4 vCPUs (Intel Xeon).", "r²SCAN+rVV10 single point with band energies, 2 runs (7 atoms, 45 k-points): 17 s (bands at 33 k-points) and 19 s (bands at 66 k-points) on 4 vCPUs (Intel Xeon).", "Together these used 6.2 vCPU-minutes."]}}